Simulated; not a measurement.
{"formula": "BiHg4Se2Cl5", "space_group": "P2_1/c", "property": "Bader charges", "method": {"name": "r²SCAN+rVV10, with Bader's analysis of the density", "program": "our DFT code", "known_error": "In our tests on over 100 crystals, our DFT code's and VASP's mean charges of an element differed by 0.01 e in the median, and by about 0.3 e at most, in perchlorates, where our DFT code's match a calculation with all the electrons."}, "notes": ["Sites are numbered by element in the order of the structure's list, and are given only where an element's atoms differ by 0.05 e or more.", "A Bader charge is not an oxidation state: in a salt it's usually smaller, and in an alloy it also counts how the atoms share the space.", "Our own script averages the atoms' charges, and gives any maximum of the density on a bond between two like atoms of a non-metal or metalloid to those atoms.", "The values leave out spin–orbit coupling.", "The remaining notes are on the crystal's structure and ground state.", "Without spin–orbit coupling, the gap in r²SCAN+rVV10 of a compound of Pb, Bi or Po can be far wider than the real one, as it is in PbTe and Bi₂Te₃.", "With spin–orbit coupling a gap in r²SCAN+rVV10 is usually too narrow, so it needn't be nearer the real one than the gap without."], "caution": "The crystal's structure or ground state is in some doubt; see the notes after the results.", "values": {"mean_charges_e": {"Bi": 1.76, "Hg": 0.47, "Se": -0.21, "Cl": -0.65}, "charges_of_unlike_sites_e": {"Hg1": 0.39, "Hg2": 0.41, "Hg3": 0.54, "Hg4": 0.55}, "mean_basin_volumes_Å3": {"Bi": 20.5, "Hg": 27.0, "Se": 29.0, "Cl": 31.5}}, "structure": {"cell": {"a": 9.501, "b": 10.286, "c": 16.526, "beta": 121.13}, "sites": [["Bi", "4e", 0.0163, -0.0001, 0.2621], ["Hg", "4e", 0.1414, 0.2493, 0.5471], ["Hg", "4e", 0.1753, 0.7508, 0.0517], ["Hg", "4e", 0.4742, 0.2378, 0.4866], ["Hg", "4e", 0.4908, 0.0083, 0.1475], ["Se", "4e", 0.458, 0.2514, 0.132], ["Se", "4e", 0.4924, 0.7364, 0.6525], ["Cl", "4e", 0.073, 0.2495, 0.3075], ["Cl", "4e", 0.1933, 0.5021, 0.1689], ["Cl", "4e", 0.2088, 0.006, 0.1893], ["Cl", "4e", 0.2431, 0.5485, 0.4133], ["Cl", "4e", 0.2678, 0.529, 0.9435]], "relaxed_in": "r²SCAN+rVV10", "starting_structure": "a calculated one from the Materials Project"}, "ground_state": {"method": "r²SCAN+rVV10", "program": "our DFT code", "energy_above_hull_meV_per_atom": 0, "magnetic_order": "none"}, "notes_on_the_results": {"notes": ["The remaining notes are on the crystal's structure and ground state.", "The ground state's band edges weren't searched for again with spin–orbit coupling, so its gap with that may be too wide."]}, "run_times": {"this_property": ["Our DFT code, r²SCAN+rVV10 single point with Bader charges (48 atoms, 36 k-points): 90 s on 16 vCPUs (Intel Xeon)."]}}